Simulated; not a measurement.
{"formula": "Li2PbNpSe4", "space_group": "P2/m", "property": "magnetic ground state among collinear orders", "method": {"name": "r²SCAN", "program": "dft", "known_error": "On compounds of Ce, Yb and the actinides in our tests, it told rightly whether a magnet has a net moment or is an antiferromagnet in 29 of 41, and gave moments to 30 of 43 that have no magnetic order."}, "notes": ["The moments are spins alone, and a site's is that within a sphere whose radius is about 0.4 of its atom's shortest bond.", "A label such as Se1 counts that element's sites, in the structure's order.", "The values with spin–orbit coupling rest on a further run, with no atom moved and the spins started along c. All the others leave it out. A small change in an actinide's spin doesn't show that the coupling matters little.", "A partly filled 5f shell has several states in r²SCAN, and a calculation can end in one that is up to 0.1 eV per atom above the lowest, with another gap and another ranking of the magnetic orders.", "The moments on neptunium are the spins alone, without the orbital moment, which opposes the spin and is usually as large or larger. The real moments on neptunium, and their order, may be quite different, or they may vanish.", "r²SCAN puts the filled 5f levels of neptunium too high and the empty ones too low, so the real gap may be much wider than r²SCAN's."], "caution": "Some of these results are doubtful; see the notes after them.", "values": {"magnetic_order": "antiferromagnetic", "kind_of_order_is_decided_in_this_method": true, "net_moment_μB_per_formula_unit": 0.0, "site_moments_μB": {"Np": [3.08, -3.08], "Se1": [0.06, -0.06], "Se2": [0.05, -0.05]}, "with_spin_orbit": {"sizes_of_spin_moments_μB": {"Np": 2.92}}, "without_it_on_the_same_k_points": {"sizes_of_spin_moments_μB": {"Np": 3.08}}, "list_of_orders": [{"order": "spins opposed in none of the Np–Np pairs at 4.15 Å, all at 6.91 Å and half at 7.38 Å", "energy_meV_per_magnetic_atom": -158}, {"order": "the ground state's order (spins opposed in none of the Np–Np pairs at 4.15 Å, all at 6.91 Å and all at 7.38 Å)", "energy_meV_per_magnetic_atom": -2.5}, {"order": "spins opposed in none of the Np–Np pairs at 4.15 Å, all at 6.91 Å and none at 7.38 Å", "energy_meV_per_magnetic_atom": -1.7}, {"order": "parallel spins", "energy_meV_per_magnetic_atom": 0}, {"order": "spins opposed in all of the Np–Np pairs at 4.15 Å, none at 6.91 Å and all at 7.38 Å", "energy_meV_per_magnetic_atom": 0.3}]}, "structure": {"cell": {"a": 6.91, "b": 4.151, "c": 7.377, "beta": 110.55}, "sites": [["Li", "1a", 0, 0, 0], ["Li", "1f", 0, 0.5, 0.5], ["Pb", "1e", 0.5, 0.5, 0], ["Np", "1g", 0.5, 0, 0.5], ["Se", "2m", 0.2443, 0, 0.7198], ["Se", "2n", 0.2452, 0.5, 0.2609]], "relaxed_in": "r²SCAN", "starting_structure": "a calculated one from the Alexandria database"}, "ground_state": {"method": "r²SCAN", "program": "dft", "energy_above_hull_meV_per_atom": 26}, "notes_on_the_results": {"notes": ["By their coarse meshes of k-points, the list's energies can be several meV off.", "Spins are parallel out to 4.15 Å, and opposed in all of the Np–Np pairs at 6.91 Å and in all at 7.38 Å. The spins form alternating (1 0 −1) layers, 5.9 Å apart.", "This is the lowest state found from nine collinear starts. The list's distances and energies, per Np, are from rougher runs with fewer k-points, on the structure relaxed from parallel spins. With the full k-points, and relaxed only where that promised a gain, this state lies 2.7 meV per Np below parallel spins. Relaxing this order promised next to no gain, so its structure is the one to which the parallel start relaxed. The order that is lowest in the list ends 0.4 meV per Np above this one. The list leaves out further states, from +151 up.", "The list's differences are far larger than the final runs', so its states probably have other fillings of the orbitals, and those differences aren't couplings of the spins."]}}